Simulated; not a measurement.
{"formula": "La2Ni3PtGe4", "space_group": "P-4m2", "property": "orbital make-up of the electronic states", "method": {"name": "r²SCAN, with Löwdin's projections of the states", "program": "our DFT code", "known_error": "In our tests on 61 crystals, our DFT code and VASP agreed within 0.05 eV on a centre and 1 point on a share nine times in ten, but another choice of orbitals often changes a share by 10 to 60% of itself, and typically moves a centre by 0.1 eV, or by 0.3 for an early metal's d and 0.7 for a metal's p."}, "notes": ["Our DFT code projects the states on free atoms' orbitals, made orthogonal by Löwdin's method, and our own script averages over energy, so counts and shares are approximate.", "A shell's centre is the mean energy of the middle 80% of its filled states, over all its element's atoms, and its marks are the means around their 10% and 90% points. Its count includes its share of the bonds, so a formally empty shell has one too.", "Energies are from the Fermi level, and states are counted down to −12 eV, or −17 for La 5d, Ge 4s and Ge 4p. A shell may have gaps between its marks, so its centre is a mean and needn't be a level. Weight in a distant band can pull a mark far out, and the centre too.", "Densities of states are of both spins, and are converged to about 5%, except beside narrow peaks and in dips. Those at the Fermi level are averaged over about 0.1 eV, so beside a steep edge they take in its tail.", "The rest of the states lies in shells that aren't named, such as most elements' outer s, or in no orbital, as between the atoms. Most metals' empty p shells aren't projected on, so their neighbours' counts and shares take in part of that weight.", "The d shell of La is wide enough to take in part of the neighbours' states, so its weight in the filled states and at the Fermi level can be too high.", "The f shell of La is empty in the free atom, so its count is mixed in from other states, and its weight in the filled states and at the Fermi level depends much on the projection.", "These states are calculated without spin–orbit coupling, which would split Pt 5d.", "The remaining notes are on the crystal's structure and ground state.", "r²SCAN can give a metal moments that are too large, or that the real one lacks, and can choose the wrong order."], "caution": "The crystal's structure or ground state is in some doubt; see the notes after the results.", "values": {"filled_shells": {"La 5d": {"electrons_per_atom": 2.3, "centre_eV": -2.85, "lower_mark_eV": -8.4, "upper_mark_eV": -0.4}, "La 4f": {"electrons_per_atom": 0.2, "centre_eV": -1.98, "lower_mark_eV": -5.5, "upper_mark_eV": -0.3}, "Ni 3d": {"electrons_per_atom": 8.8, "centre_eV": -2.12, "lower_mark_eV": -3.4, "upper_mark_eV": -1.1}, "Pt 5d": {"electrons_per_atom": 8.9, "centre_eV": -3.89, "lower_mark_eV": -5.5, "upper_mark_eV": -1.9}, "Ge 4s": {"electrons_per_atom": 1.4, "centre_eV": -8.95, "lower_mark_eV": -10.6, "upper_mark_eV": -4.0}, "Ge 4p": {"electrons_per_atom": 3.0, "centre_eV": -3.33, "lower_mark_eV": -7.0, "upper_mark_eV": -0.7}}, "states_at_the_fermi_level_per_eV_per_atom": 0.54, "mean_states_per_eV_per_atom_in_ranges_from_the_fermi_level": {"−1.5 to 0 eV": 0.72, "−0.3 to 0 eV": 0.52, "0 to 0.3 eV": 0.57, "0 to 1.5 eV": 0.4}, "shares_at_the_fermi_level_percent": {"Ni 3d": 34, "Ge 4p": 25, "La 5d": 22, "Pt 5d": 8, "La 4f": 3, "Ge 4s": 3, "the rest": 5}, "states_at_the_fermi_level_per_eV_per_atom_of_its_element": {"La 5d": 0.59, "La 4f": 0.083, "Ni 3d": 0.6, "Pt 5d": 0.43, "Ge 4s": 0.041, "Ge 4p": 0.33}}, "structure": {"cell": {"a": 4.205, "c": 9.949}, "sites": [["La", "2g", 0, 0.5, 0.2564], ["Ni", "1a", 0, 0, 0], ["Ni", "2g", 0, 0.5, 0.6182], ["Pt", "1b", 0.5, 0.5, 0], ["Ge", "1c", 0.5, 0.5, 0.5], ["Ge", "1d", 0, 0, 0.5], ["Ge", "2g", 0, 0.5, 0.8607]], "relaxed_in": "r²SCAN", "starting_structure": "a calculated one from the Alexandria database"}, "ground_state": {"method": "r²SCAN", "program": "our DFT code", "energy_above_hull_meV_per_atom": 3, "magnetic_order": "ferromagnetic", "kind_of_order_is_decided_in_this_method": false}, "notes_on_the_results": {"notes": ["Within 1.5 eV of the Fermi level the density of states, per eV and atom and averaged over about 0.1 eV, is highest (1.10) at the lower end of that range. Within 1.5 eV of the Fermi level it is lowest (0.21) at +1.45 eV.", "The remaining notes are on the crystal's structure and ground state.", "The magnetic order is undecided, since the lowest states are too close to rank with confidence."]}, "run_times": {"this_property": ["Our DFT code, r²SCAN single point with density of states, 2 runs (10 atoms, 1,792-point k-mesh for the density of states, spin-polarised): 1.8 min (324 k-points) and 2.7 min (1,014 k-points) on 16 vCPUs (AMD EPYC)."]}}